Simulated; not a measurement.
{"formula": "V6NiGa", "space_group": "Pm-3", "property": "relaxed structure and formation energy", "method": {"name": "r²SCAN", "program": "dft", "known_error": "On magnetic metals in our tests, it missed measured formation enthalpies by 0.08 eV per atom and volumes by 2% on average. Its competing phases and elements may have used any of our builds. Put on one zero, their energies agreed within 0.13 meV per atom in nine of ten, but about one magnetic run in fifty ended in another state."}, "notes": ["A learned potential took the relaxation's first steps, and DFT finished it. No distortion of lower symmetry was looked for, except any that an order of spins or orbitals brings, so the crystal may be unstable against one.", "The hull is built from a list of measured and predicted phases of these elements, in the same method. Most of those were relaxed by a learned potential and then loosely by DFT, which in a few left the potential's cell as it was.", "In our tests the cohesive energies of 22 transition metals missed by 0.4 eV per atom on average, and a compound carries its elements' errors in proportion.", "The states at the Fermi level are averaged over about 0.1 eV.", "The formation energy is relative to bcc V, ferromagnetic fcc Ni and α-Ga.", "Our list of phases has no other structure of this formula, so none was compared."], "caution": "Some of these results are doubtful; see the notes after them.", "values": {"formation_energy_eV_per_atom": -0.189, "energy_above_hull_meV_per_atom": 35, "cohesive_energy_eV_per_atom": 4.63, "band_gap_eV": 0.0, "states_at_fermi_level_per_eV_per_atom": 1.05, "unenhanced_sommerfeld_coefficient_mJ_per_K2_per_mol_of_atoms": 2.48, "density_g_per_cm3": 6.96, "volume_Å3_per_atom": 12.95, "magnetic_order": "ferromagnetic", "kind_of_order_is_decided_in_this_method": true, "net_moment_μB_per_formula_unit": 2.83, "dimensions_of_bonding": 3, "is_polar": false, "nearest_neighbours_Å": {"V–V": 2.28, "V–Ni": 2.61, "V–Ga": 2.64}, "neighbours": {"V": "10 V (1 at 2.28, 1 at 2.42 and 8 at 2.88 Å), 2 Ni at 2.61 Å and 2 Ga at 2.64 Å", "Ni": "12 V at 2.61 Å [distorted icosahedron]", "Ga": "12 V at 2.64 Å [icosahedron]"}, "lowest_mixture_of_other_formulas": [{"formula": "V3Ga", "space_group": "Fm-3m", "share_of_atoms": 0.5, "formation_energy_eV_per_atom": -0.278, "structure_is_from": "our own calculations"}, {"formula": "V3Ni", "space_group": "Pm-3n", "share_of_atoms": 0.5, "formation_energy_eV_per_atom": -0.17, "structure_is_from": "the Materials Project"}], "energy_above_that_mixture_meV_per_atom": 35}, "structure": {"cell": {"a": 4.696}, "sites": [["V", "6f", 0.2428, 0, 0.5], ["Ni", "1a", 0, 0, 0], ["Ga", "1b", 0.5, 0.5, 0.5]], "relaxed_in": "r²SCAN", "before_relaxation": {"source": "a calculated one from the Open Quantum Materials Database", "space_group": "Pm-3", "cell": {"a": 4.701}, "sites": [["V", "6f", 0.2417, 0, 0.5], ["Ni", "1a", 0, 0, 0], ["Ga", "1b", 0.5, 0.5, 0.5]]}}, "notes_on_the_results": {"notes": ["The relaxed crystal is itself among the listed phases, one from OQMD.", "DFT often gives a metal weak moments that the real one lacks, so this one's may not be real."]}, "run_times": {"relaxation_and_ground_state": ["The learned potential PET-OMat, first guess at the structure, which DFT may not use (8 atoms): 11 s on 4 vCPUs (AMD EPYC).", "r²SCAN single point, 9 runs (8 atoms): from 7 s (5×5×5 k-mesh, spin-polarised) to 77 s (432 k-points, spin-polarised, light settings) on 4 vCPUs (AMD EPYC), summing to 3.5 min.", "r²SCAN single point, 2 runs (16 atoms, 6×6×6 k-mesh, spin-polarised, light settings): 11 to 15 s each on 16 vCPUs (AMD EPYC).", "r²SCAN relaxation (8 atoms, 432 k-points, spin-polarised, 5 steps): 11 s on 16 vCPUs (AMD EPYC).", "r²SCAN single point with band energies (8 atoms, 864 k-points, bands at 121 k-points, spin-polarised): 12 s on 16 vCPUs (AMD EPYC).", "Together these used 28 vCPU-minutes."]}}